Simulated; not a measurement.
{"formula": "Hf3ZrO8", "space_group": "I-42m", "property": "Seebeck coefficient against doping and temperature", "of": {"carriers": "electrons"}, "method": {"name": "Boltzmann equation at a constant relaxation time, on HSE06's bands with spin–orbit coupling, as our own script fitted them to its levels and r²SCAN's", "program": "The DFT code and BoltzTraP2 26.3.1"}, "notes": ["BoltzTraP2 interpolated the bands from 208 k-points that symmetry leaves distinct, and misses further points near the edges by about 3 meV.", "Each mass is that of one parabolic band with as many electrons and the same conductivity or Seebeck coefficient.", "The values without an axis are for grains of all orientations side by side.", "While one sign of carrier conducts, the coefficient depends on how the relaxation time changes with energy, and not on its length. The second set of values has scattering in proportion to the density of states, which in doped crystals missed measurements by more, nearly always falling short, and sometimes had the wrong sign.", "Doping only moves the Fermi level in the static crystal's bands, which is crude at 10²¹ per cm³. Phonon drag and polarons are left out, and whether the crystal can be so doped or so heated isn't calculated.", "The remaining notes are on the crystal's structure and ground state.", "The gap in r²SCAN is typically 20 to 30% too narrow, by our tests."], "caution": "Some of these results are doubtful; see the notes after them.", "structure": {"cell": {"a": 5.067, "c": 10.419}, "sites": [["Hf", "2a", 0, 0, 0], ["Hf", "4d", 0, 0.5, 0.25], ["Zr", "2b", 0, 0, 0.5], ["O", "8i", 0.2487, 0.2487, 0.0985], ["O", "8i", 0.2498, 0.2498, 0.3478]], "relaxed_in": "r²SCAN", "starting_structure": "an ordered model of a disordered alloy, made by putting other elements into a structure from the Materials Project or the Crystallography Open Database and relaxing it with the learned potential PET-OMat"}, "values": {"net_doping_per_cm3": [1e+18, 1e+19, 1e+20, 1e+21], "seebeck_coefficient_microvolt_per_K": {"300 K": [-540, -347, -192, -92], "600 K": [-700, -502, -312, -147], "900 K": [-764, -565, -369, -183]}, "seebeck_coefficient_with_scattering_by_density_of_states_microvolt_per_K": {"300 K": [-440, -246, -73, -27], "600 K": [-568, -371, -182, -52], "900 K": [-650, -452, -258, -92]}, "seebeck_coefficient_by_axis_microvolt_per_K": {"a": {"300 K": [-541, -348, -194, -93], "600 K": [-701, -503, -313, -146], "900 K": [-763, -565, -368, -181]}, "c": {"300 K": [-531, -338, -179, -91], "600 K": [-694, -496, -308, -152], "900 K": [-768, -570, -374, -192]}}, "conductivity_over_relaxation_time_1e18_per_ohm_m_s": {"300 K": [0.027, 0.27, 2.4, 17], "600 K": [0.018, 0.18, 1.8, 15], "900 K": [0.014, 0.14, 1.3, 12]}, "conductivity_over_relaxation_time_by_axis_1e18_per_ohm_m_s": {"a": {"300 K": [0.035, 0.34, 3.1, 23], "600 K": [0.024, 0.24, 2.3, 19], "900 K": [0.018, 0.18, 1.7, 15]}, "c": {"300 K": [0.011, 0.11, 0.95, 5.8], "600 K": [0.0069, 0.069, 0.66, 5.2], "900 K": [0.0051, 0.05, 0.5, 4.3]}}, "fermi_level_above_the_conduction_band_bottom_eV": {"300 K": [-0.09, -0.03, 0.05, 0.15], "600 K": [-0.27, -0.15, -0.02, 0.12], "900 K": [-0.48, -0.3, -0.12, 0.08]}, "conductivity_mass_in_electron_masses": {"300 K": [1.0, 1.1, 1.2, 1.7], "600 K": [1.5, 1.5, 1.6, 1.9], "900 K": [2.1, 2.1, 2.1, 2.4]}, "seebeck_mass_in_electron_masses": {"300 K": [1.4, 1.5, 1.9, 3.3], "600 K": [2.5, 2.5, 2.6, 3.0], "900 K": [2.7, 2.7, 2.7, 2.7]}, "highest_power_factor_over_relaxation_time_1e10_W_per_m_K2_s": {"300 K": 15, "600 K": 31, "900 K": 38}, "doping_at_that_power_factor_per_cm3": {"300 K": 7e+20, "600 K": 8e+20, "900 K": 1e+21}, "seebeck_coefficient_at_that_power_factor_microvolt_per_K": {"300 K": -113, "600 K": -160, "900 K": -183}, "gap_of_these_bands_eV": 6.16}, "ground_state": {"method": "r²SCAN", "program": "dft", "energy_above_hull_meV_per_atom": 43, "magnetic_order": "none"}, "notes_on_the_results": {"notes": ["The bands are r²SCAN's, corrected by a fit to HSE06's own levels at 38 k-points. Near the edges the fit misses a point that is left out of it by about 4 meV, on average.", "The bands have a gap of 6.16 eV, against a gap of 5.04 eV in r²SCAN with spin–orbit coupling.", "Within 0.3 eV of their bottom, the conduction bands have minima at Γ (one valley), at Γ (one valley, 0.09 eV higher) and at the zone-boundary point k = (0.5, 0.5, 0) (one valley, 0.10 eV higher). Here k is in the reciprocal axes of the conventional cell. Valleys with a barrier of under 15 meV between them count as one.", "The highest power factor is sought among the dopings of 10¹⁷ to 10²¹ per cm³ that give the coefficient the carriers' own sign, and leave the Fermi level within 0.5 eV of the gap. At 900 K it is still rising at one of those limits."], "on_the_method": {"known_error": "In our only tests with gaps over 1 eV in r²SCAN, on three oxides and TiCoSb, whose gaps reach 2.2 eV, it fell short of all 14 measured coefficients, typically by a third."}}, "run_times": {"this_property": ["r²SCAN+SOC single point with band energies, 4 runs (12 atoms, 75 k-points): from 17 s (bands at 41 k-points) to 28 s (bands at 84 k-points) on 16 vCPUs (AMD EPYC), summing to 89 s.", "r²SCAN+SOC single point with band energies, 3 runs (12 atoms, 75 k-points): from 19 s to 26 s (both of those: bands at 8 k-points) on 4 vCPUs (AMD EPYC), summing to 70 s.", "Gaussian-process model of a hybrid's correction to the bands, 3 runs: 2 to 3 s each on 4 vCPUs (AMD EPYC), summing to 7 s.", "HSE06+SOC single point with band energies, 2 runs (12 atoms, 32 k-points, light settings): 1.9 min (bands at 12 k-points) and 3.1 min (bands at 18 k-points) on 16 vCPUs (AMD EPYC).", "BoltzTraP2, band interpolation and Boltzmann transport (12 atoms, 32 bands, 208 irreducible k-points): 17 s on 4 vCPUs (AMD EPYC).", "BoltzTraP2, band interpolation and search for valleys (12 atoms, 32 bands, 208 irreducible k-points): 5 s on 4 vCPUs (AMD EPYC).", "Together these used 1.8 vCPU-hours."]}}